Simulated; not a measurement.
{"formula": "SrMgPt2Al2", "space_group": "P-3m1", "property": "Bader charges", "method": {"name": "r²SCAN, with Bader's analysis of the density", "program": "our DFT code", "known_error": "In our tests on over 100 crystals, our DFT code's and VASP's mean charges of an element differed by 0.01 e in the median, and by about 0.3 e at most, in perchlorates, where our DFT code's match a calculation with all the electrons."}, "notes": ["A Bader charge is not an oxidation state: in a salt it's usually smaller, and in an alloy it also counts how the atoms share the space.", "Our own script averages the atoms' charges, and gives any maximum of the density on a bond between two like atoms of a non-metal or metalloid to those atoms.", "Electrons between the atoms, as in an electride, count as an atom's unless the density has a maximum there.", "The values leave out spin–orbit coupling."], "structure": {"cell": {"a": 4.393, "c": 7.331}, "sites": [["Sr", "1a", 0, 0, 0], ["Mg", "1b", 0, 0, 0.5], ["Pt", "2d", "1/3", "2/3", 0.317], ["Al", "2d", "1/3", "2/3", 0.6741]], "relaxed_in": "r²SCAN", "starting_structure": "a calculated one from the Alexandria database"}, "values": {"mean_charges_e": {"Sr": 1.43, "Mg": 1.6, "Pt": -3.05, "Al": 1.54}, "mean_basin_volumes_Å3": {"Sr": 20.0, "Mg": 5.5, "Pt": 37.9, "Al": 10.6}}, "ground_state": {"method": "r²SCAN", "program": "our DFT code", "energy_above_hull_meV_per_atom": 0, "magnetic_order": "none"}, "run_times": {"this_property": ["Our DFT code, r²SCAN single point with Bader charges (6 atoms, 847 k-points): 15 s on 4 vCPUs (AMD EPYC)."]}}